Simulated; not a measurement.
{"formula": "Mg48Si34O85(OH)62", "space_group": "Pm", "property": "a calculation that gave no result", "of": "relaxed structure and ground state", "method": {"name": "r²SCAN", "program": "VASP 6.6.1", "in_general": "The crystal is relaxed with density functional theory in VASP, a plane-wave PAW code, using r²SCAN, a meta-GGA functional, with spin. DFT starts from a learned potential's guess (PET-MAD or PET-OMat) where that lies near the starting structure, and from the starting structure too where the guess goes far. A few collinear magnetic orders are tried wherever a moment survives, and the relaxation keeps the starting symmetry unless such an order lowers it. All this is at 0 K, for perfectly ordered crystals, without zero-point energy, spin–orbit coupling, a Hubbard U or long-range dispersion forces. VASP gives the energies, forces and stresses, and our own optimiser moves the atoms and the cell, with the stress corrected for the finite cutoff."}, "notes": ["Its times may leave out other runs that it had begun."], "structure": {"relaxed_in": null, "starting_structure": "a measured one from the Crystallography Open Database", "before_relaxation": {"space_group": "Pm", "cell": {"a": 7.263, "b": 9.251, "c": 43.505, "beta": 91.32}, "sites": [["Mg", "1a", 0, 0, 0], ["Mg", "1a", 0.0065, 0, 0.2498], ["Mg", "1a", 0.0219, 0, 0.1245], ["Mg", "1a", 0.8448, 0, 0.6256], ["Mg", "1a", 0.8573, 0, 0.5014], ["Mg", "1a", 0.8692, 0, 0.7502], ["Mg", "1a", 0.9219, 0, 0.3759], ["Mg", "1a", 0.9344, 0, 0.8756], ["Mg", "1b", 0.0139, 0.5, 0.0623], ["Mg", "1b", 0.0186, 0.5, 0.1872], ["Mg", "1b", 0.8453, 0.5, 0.5637], ["Mg", "1b", 0.8519, 0.5, 0.6878], ["Mg", "1b", 0.8815, 0.5, 0.4389], ["Mg", "1b", 0.8974, 0.5, 0.813], ["Mg", "1b", 0.9692, 0.5, 0.3127], ["Mg", "1b", 0.9721, 0.5, 0.9379], ["Mg", "2c", 0.0014, 0.3338, 0.2498], ["Mg", "2c", 0.0011, 0.3336, 0.9999], ["Mg", "2c", 0.014, 0.1661, 0.0622], ["Mg", "2c", 0.0161, 0.1661, 0.1872], ["Mg", "2c", 0.0194, 0.3332, 0.1244], ["Mg", "2c", 0.8447, 0.3335, 0.6253], ["Mg", "2c", 0.8459, 0.1667, 0.5635], ["Mg", "2c", 0.8517, 0.1667, 0.6877], ["Mg", "2c", 0.8559, 0.3336, 0.5012], ["Mg", "2c", 0.8681, 0.3334, 0.75], ["Mg", "2c", 0.8794, 0.1657, 0.4388], ["Mg", "2c", 0.8963, 0.166, 0.8128], ["Mg", "2c", 0.921, 0.3336, 0.376], ["Mg", "2c", 0.9345, 0.3334, 0.8757], ["Mg", "2c", 0.9686, 0.1669, 0.3129], ["Mg", "2c", 0.9715, 0.1661, 0.9382], ["H", "1a", 0.1405, 0, 0.5445], ["H", "1a", 0.1405, 0, 0.6676], ["H", "1a", 0.1755, 0, 0.4204], ["H", "1a", 0.1815, 0, 0.7905], ["H", "1a", 0.2265, 0, 0.9153], ["H", "1a", 0.2555, 0, 0.2949], ["H", "1a", 0.2765, 0, 0.0413], ["H", "1a", 0.2845, 0, 0.1673], ["H", "1a", 0.5725, 0, 0.5842], ["H", "1a", 0.5845, 0, 0.7096], ["H", "1a", 0.5985, 0, 0.4579], ["H", "1a", 0.6355, 0, 0.8355], ["H", "1a", 0.6605, 0, 0.3304], ["H", "1a", 0.6875, 0, 0.9601], ["H", "1a", 0.7175, 0, 0.206], ["H", "1a", 0.7265, 0, 0.0832], ["H", "1b", 0.1325, 0.5, 0.6066], ["H", "1b", 0.1525, 0.5, 0.4822], ["H", "1b", 0.1535, 0.5, 0.729], ["H", "1b", 0.2105, 0.5, 0.8528], ["H", "1b", 0.2135, 0.5, 0.3575], ["H", "1b", 0.2605, 0.5, 0.9781], ["H", "1b", 0.2765, 0.5, 0.2302], ["H", "1b", 0.2845, 0.5, 0.1045], ["H", "1b", 0.5745, 0.5, 0.6464], ["H", "1b", 0.5785, 0.5, 0.521], ["H", "1b", 0.6095, 0.5, 0.7728], ["H", "1b", 0.6285, 0.5, 0.3937], ["H", "1b", 0.6535, 0.5, 0.8976], ["H", "1b", 0.6925, 0.5, 0.2674], ["H", "1b", 0.7105, 0.5, 0.0217], ["H", "1b", 0.7255, 0.5, 0.145], ["H", "2c", 0.2295, 0.3324, 0.9156], ["H", "2c", 0.2495, 0.3331, 0.295], ["H", "2c", 0.2625, 0.1679, 0.9787], ["H", "2c", 0.2785, 0.333, 0.0418], ["H", "2c", 0.2795, 0.1669, 0.2303], ["H", "2c", 0.2815, 0.333, 0.1671], ["H", "2c", 0.2845, 0.1688, 0.1042], ["H", "2c", 0.5745, 0.1671, 0.5208], ["H", "2c", 0.5755, 0.3332, 0.5842], ["H", "2c", 0.5765, 0.1661, 0.6468], ["H", "2c", 0.5835, 0.3339, 0.7097], ["H", "2c", 0.5995, 0.332, 0.4584], ["H", "2c", 0.6035, 0.1664, 0.7729], ["H", "2c", 0.6245, 0.167, 0.3941], ["H", "2c", 0.6355, 0.3321, 0.8356], ["Si", "2c", 0.2237, 0.1664, 0.6068], ["Si", "2c", 0.2259, 0.3341, 0.5465], ["Si", "2c", 0.2276, 0.334, 0.6672], ["Si", "2c", 0.2363, 0.1654, 0.487], ["Si", "2c", 0.2411, 0.1661, 0.7277], ["Si", "2c", 0.2642, 0.3342, 0.4275], ["Si", "2c", 0.2656, 0.3336, 0.7876], ["Si", "2c", 0.3015, 0.1654, 0.8468], ["Si", "2c", 0.3011, 0.1663, 0.3674], ["Si", "2c", 0.5653, 0.1646, 0.9033], ["Si", "2c", 0.5739, 0.3353, 0.3224], ["Si", "2c", 0.605, 0.3339, 0.9627], ["Si", "2c", 0.6117, 0.1656, 0.2631], ["Si", "2c", 0.624, 0.1663, 0.0222], ["Si", "2c", 0.6313, 0.3332, 0.2032], ["Si", "2c", 0.6352, 0.3326, 0.0825], ["Si", "2c", 0.6374, 0.1655, 0.1428], ["O", "1a", 0.0028, 0, 0.5445], ["O", "1a", 0.0045, 0, 0.6676], ["O", "1a", 0.0376, 0, 0.4204], ["O", "1a", 0.0417, 0, 0.7905], ["O", "1a", 0.0889, 0, 0.9153], ["O", "1a", 0.116, 0, 0.2949], ["O", "1a", 0.1405, 0, 0.0413], ["O", "1a", 0.1491, 0, 0.1673], ["O", "1a", 0.3033, 0, 0.6045], ["O", "1a", 0.3166, 0, 0.4851], ["O", "1a", 0.3227, 0, 0.7249], ["O", "1a", 0.3697, 0, 0.8394], ["O", "1a", 0.3748, 0, 0.3688], ["O", "1a", 0.4905, 0, 0.9124], ["O", "1a", 0.5205, 0, 0.2613], ["O", "1a", 0.5505, 0, 0.1436], ["O", "1a", 0.5535, 0, 0.0225], ["O", "1a", 0.7071, 0, 0.5842], ["O", "1a", 0.7215, 0, 0.7096], ["O", "1a", 0.7366, 0, 0.4579], ["O", "1a", 0.7726, 0, 0.8355], ["O", "1a", 0.7987, 0, 0.3304], ["O", "1a", 0.8263, 0, 0.9601], ["O", "1a", 0.856, 0, 0.206], ["O", "1a", 0.8641, 0, 0.0832], ["O", "1b", 0.0136, 0.5, 0.4822], ["O", "1b", 0.0164, 0.5, 0.729], ["O", "1b", 0.0731, 0.5, 0.8528], ["O", "1b", 0.0749, 0.5, 0.3575], ["O", "1b", 0.1242, 0.5, 0.9781], ["O", "1b", 0.1383, 0.5, 0.2302], ["O", "1b", 0.1491, 0.5, 0.1045], ["O", "1b", 0.3058, 0.5, 0.5451], ["O", "1b", 0.3102, 0.5, 0.6655], ["O", "1b", 0.3417, 0.5, 0.7827], ["O", "1b", 0.3438, 0.5, 0.4268], ["O", "1b", 0.4635, 0.5, 0.3174], ["O", "1b", 0.5265, 0.5, 0.9648], ["O", "1b", 0.5485, 0.5, 0.2056], ["O", "1b", 0.5545, 0.5, 0.0827], ["O", "1b", 0.711, 0.5, 0.6464], ["O", "1b", 0.716, 0.5, 0.521], ["O", "1b", 0.7479, 0.5, 0.7728], ["O", "1b", 0.7666, 0.5, 0.3937], ["O", "1b", 0.7926, 0.5, 0.8976], ["O", "1b", 0.8311, 0.5, 0.2674], ["O", "1b", 0.8494, 0.5, 0.0217], ["O", "1b", 0.863, 0.5, 0.145], ["O", "1b", 0.9961, 0.5, 0.6066], ["O", "2c", 0.003, 0.166, 0.6064], ["O", "2c", 0.0105, 0.3344, 0.5449], ["O", "2c", 0.014, 0.3332, 0.6681], ["O", "2c", 0.0183, 0.1665, 0.4834], ["O", "2c", 0.0206, 0.1664, 0.7293], ["O", "2c", 0.0428, 0.3328, 0.4215], ["O", "2c", 0.0468, 0.3329, 0.791], ["O", "2c", 0.0773, 0.1677, 0.3579], ["O", "2c", 0.0812, 0.168, 0.8536], ["O", "2c", 0.0902, 0.3324, 0.9156], ["O", "2c", 0.1121, 0.3331, 0.295], ["O", "2c", 0.1232, 0.1679, 0.9787], ["O", "2c", 0.1378, 0.1669, 0.2303], ["O", "2c", 0.1419, 0.333, 0.0418], ["O", "2c", 0.1466, 0.333, 0.1671], ["O", "2c", 0.1499, 0.1688, 0.1042], ["O", "2c", 0.307, 0.2624, 0.5773], ["O", "2c", 0.3106, 0.2381, 0.638], ["O", "2c", 0.3122, 0.2409, 0.5179], ["O", "2c", 0.3208, 0.2614, 0.6985], ["O", "2c", 0.3246, 0.2598, 0.4596], ["O", "2c", 0.3348, 0.233, 0.7588], ["O", "2c", 0.3638, 0.2664, 0.8179], ["O", "2c", 0.3855, 0.2453, 0.4027], ["O", "2c", 0.4425, 0.2237, 0.8748], ["O", "2c", 0.4725, 0.2343, 0.3458], ["O", "2c", 0.5034, 0.2647, 0.9323], ["O", "2c", 0.5158, 0.262, 0.2889], ["O", "2c", 0.5359, 0.247, 0.9923], ["O", "2c", 0.5441, 0.2375, 0.2306], ["O", "2c", 0.5508, 0.2533, 0.0511], ["O", "2c", 0.5533, 0.2586, 0.1709], ["O", "2c", 0.5568, 0.244, 0.1112], ["O", "2c", 0.7079, 0.3332, 0.5842], ["O", "2c", 0.7115, 0.1661, 0.6468], ["O", "2c", 0.7136, 0.1671, 0.5208], ["O", "2c", 0.7211, 0.3339, 0.7097], ["O", "2c", 0.7383, 0.332, 0.4584], ["O", "2c", 0.7434, 0.1664, 0.7729], ["O", "2c", 0.7616, 0.167, 0.3941], ["O", "2c", 0.7718, 0.3321, 0.8356], ["O", "2c", 0.7912, 0.1664, 0.8978], ["O", "2c", 0.7923, 0.3322, 0.3305], ["O", "2c", 0.825, 0.3338, 0.9604], ["O", "2c", 0.8309, 0.1652, 0.2679], ["O", "2c", 0.8511, 0.167, 0.0217], ["O", "2c", 0.8588, 0.333, 0.206], ["O", "2c", 0.8642, 0.1667, 0.1446], ["O", "2c", 0.8661, 0.3326, 0.0832]]}}, "notes_on_the_results": {"notes": ["It was stopped before it finished."]}, "run_times": {"this_calculation": ["The learned potential PET-MAD, first guess at the structure, which DFT may not use (291 atoms): 5.5 min on 4 vCPUs (AMD EPYC).", "VASP, r²SCAN single point, 2 runs (291 atoms, 6 k-points, spin-polarised, light settings): 3.3 to 9.0 h each on 32 vCPUs.", "The learned potential PET-OMat, finite-difference Hessian to precondition DFT's relaxation, 2 runs (291 atoms): 8.5 to 15 min each on 4 vCPUs.", "VASP, r²SCAN relaxation, unfinished, 2 runs (291 atoms): 10 h (6 k-points) and 10 h (4 k-points) on 32 vCPUs (AMD EPYC).", "Together these used 1033 vCPU-hours."]}}